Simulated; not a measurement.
{"formula": "Pd2HfSb", "space_group": "P4/mmm", "property": "orbital make-up of the electronic states", "method": {"name": "r²SCAN, with Löwdin's projections of the states", "program": "our DFT code", "known_error": "In our tests on 61 crystals, our DFT code and VASP agreed within 0.05 eV on a centre and 1 point on a share nine times in ten, but another choice of orbitals often changes a share by 10 to 60% of itself, and typically moves a centre by 0.1 eV, or by 0.3 for an early metal's d and 0.7 for a metal's p."}, "notes": ["Our DFT code projects the states on free atoms' orbitals, made orthogonal by Löwdin's method, and our own script averages over energy, so counts and shares are approximate.", "A shell's centre is the mean energy of the middle 80% of its filled states, over all its element's atoms, and its marks are the means around their 10% and 90% points. Its count includes its share of the bonds, so a formally empty shell has one too.", "Energies are from the Fermi level, and states are counted down to −12 eV, or −17 for Hf 5d, Sb 5s and Sb 5p. A shell may have gaps between its marks, so its centre is a mean and needn't be a level. Weight in a distant band can pull a mark far out, and the centre too.", "Densities of states are of both spins, and are converged to about 5%, except beside narrow peaks and in dips. Those at the Fermi level are averaged over about 0.1 eV, so beside a steep edge they take in its tail.", "The rest of the states lies in shells that aren't named, such as most elements' outer s, or in no orbital, as between the atoms. Most metals' empty p shells aren't projected on, so their neighbours' counts and shares take in part of that weight.", "These states are calculated without spin–orbit coupling, which would split Hf 5d and Sb 5p."], "caution": "The crystal's structure or ground state is in some doubt; see the notes after the results.", "values": {"filled_shells": {"Pd 4d": {"electrons_per_atom": 9.3, "centre_eV": -3.74, "lower_mark_eV": -5.2, "upper_mark_eV": -2.2}, "Hf 5d": {"electrons_per_atom": 2.8, "centre_eV": -3.22, "lower_mark_eV": -5.9, "upper_mark_eV": -0.8}, "Sb 5s": {"electrons_per_atom": 1.7, "centre_eV": -9.54, "lower_mark_eV": -11.6, "upper_mark_eV": -2.3}, "Sb 5p": {"electrons_per_atom": 3.4, "centre_eV": -3.88, "lower_mark_eV": -6.4, "upper_mark_eV": -0.9}}, "states_at_the_fermi_level_per_eV_per_atom": 0.3, "mean_states_per_eV_per_atom_in_ranges_from_the_fermi_level": {"−1.5 to 0 eV": 0.46, "−0.3 to 0 eV": 0.27, "0 to 0.3 eV": 0.37, "0 to 1.5 eV": 0.62}, "shares_at_the_fermi_level_percent": {"Hf 5d": 37, "Sb 5p": 31, "Pd 4d": 19, "Sb 5s": 3, "the rest": 11}, "states_at_the_fermi_level_per_eV_per_atom_of_its_element": {"Pd 4d": 0.11, "Hf 5d": 0.44, "Sb 5s": 0.032, "Sb 5p": 0.36}}, "structure": {"cell": {"a": 3.557, "c": 5.894}, "sites": [["Pd", "2g", 0, 0, 0.23], ["Hf", "1c", 0.5, 0.5, 0], ["Sb", "1d", 0.5, 0.5, 0.5]], "relaxed_in": "r²SCAN", "starting_structure": "a calculated one from the Alexandria database"}, "ground_state": {"method": "r²SCAN", "program": "our DFT code", "energy_above_hull_meV_per_atom": 155, "magnetic_order": "none"}, "notes_on_the_results": {"notes": ["Within 1.5 eV of the Fermi level the density of states, per eV and atom and averaged over about 0.1 eV, is highest (0.99) at +1.10 eV. Within 1.5 eV of the Fermi level it is lowest (0.23) at −0.50 eV.", "The remaining notes are on the crystal's structure and ground state.", "Another structure of this formula, one built by analogy with a form of Ni₂HfSb, in space group P6_3/mmc, lies 25 meV per atom below the crystal."]}, "run_times": {"this_property": ["Our DFT code, r²SCAN single point with density of states (4 atoms, 600 k-points, 3,564-point k-mesh for the density of states): 65 s on 4 vCPUs (Intel Xeon)."]}}